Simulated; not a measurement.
{"formula": "YCo2In5", "space_group": "Immm", "property": "Bader charges", "method": {"name": "r²SCAN, with Bader's analysis of the density", "program": "our DFT code", "known_error": "In our tests on over 100 crystals, our DFT code's and VASP's mean charges of an element differed by 0.01 e in the median, and by about 0.3 e at most, in perchlorates, where our DFT code's match a calculation with all the electrons."}, "notes": ["A Bader charge is not an oxidation state: in a salt it's usually smaller, and in an alloy it also counts how the atoms share the space.", "Our own script averages the atoms' charges, and gives any maximum of the density on a bond between two like atoms of a non-metal or metalloid to those atoms.", "Electrons between the atoms, as in an electride, count as an atom's unless the density has a maximum there.", "The remaining notes are on the crystal's structure and ground state.", "r²SCAN puts the magnetic metals Cr, Fe and Co too low in energy beside many of their compounds, so one that has been made can seem unstable, most of all where that element is among its competing phases."], "caution": "The crystal's structure or ground state is in some doubt; see the notes after the results.", "structure": {"cell": {"a": 4.093, "b": 7.887, "c": 10.413}, "sites": [["Y", "2a", 0, 0, 0], ["Co", "4j", 0.5, 0, 0.2483], ["In", "2d", 0.5, 0, 0.5], ["In", "8l", 0, 0.1992, 0.3472]], "relaxed_in": "r²SCAN", "starting_structure": "a guess, made by putting other elements into a known structure and scaling its cell"}, "values": {"mean_charges_e": {"Y": 1.68, "Co": -0.6, "In": -0.09}, "mean_basin_volumes_Å3": {"Y": 19.1, "Co": 17.9, "In": 22.7}}, "ground_state": {"method": "r²SCAN", "program": "our DFT code", "energy_above_hull_meV_per_atom": 197, "magnetic_order": "antiferromagnetic"}, "notes_on_the_results": {"notes": ["The remaining notes are on the crystal's structure and ground state.", "Only some starts reach its moments, and DFT often gives such a metal moments that the real one lacks, so this one's may not be real."]}, "run_times": {"this_property": ["Our DFT code, r²SCAN single point with Bader charges (16 atoms, 270 k-points, spin-polarised): 50 s on 16 vCPUs (AMD EPYC)."]}}